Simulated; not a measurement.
{"formula": "Li3Ni3FeO8", "space_group": "P-1", "property": "magnetic ground state among collinear orders", "method": {"name": "r²SCAN+U (U = 2.4 eV on Ni and 2.5 eV on Fe)", "program": "dft", "known_error": "On oxides and halides with a U in our tests, it told rightly whether a magnet has a net moment or is an antiferromagnet in 158 of 184, missed measured ordered moments by 0.3 μB on average, and gave an order to 10 of 11 that really have none. Its competing phases and elements may have used any of our builds. Put on one zero, their energies agreed within 0.13 meV per atom in nine of ten, but about one magnetic run in fifty ended in another state."}, "notes": ["The moments are spins alone, and a site's is that within a sphere whose radius is about 0.4 of its atom's shortest bond.", "A label such as Ni1 counts that element's sites, in the structure's order.", "In our tests on oxides, the gap in r²SCAN with a U missed measured ones by 0.5 eV on average, and was about as often too wide as too narrow."], "caution": "Some of these results are doubtful; see the notes after them.", "structure": {"cell": {"a": 5.729, "b": 5.738, "c": 5.756, "alpha": 118.89, "beta": 90.5, "gamma": 119.63}, "sites": [["Li", "1a", 0, 0, 0], ["Li", "1c", 0, 0.5, 0], ["Li", "1d", 0.5, 0, 0], ["Ni", "1b", 0, 0, 0.5], ["Ni", "1f", 0.5, 0, 0.5], ["Ni", "1g", 0, 0.5, 0.5], ["Fe", "1h", 0.5, 0.5, 0.5], ["O", "2i", 0.2022, 0.9502, 0.7154], ["O", "2i", 0.2424, 0.5119, 0.7309], ["O", "2i", 0.249, 0.5374, 0.2914], ["O", "2i", 0.2526, 0.0112, 0.287]], "relaxed_in": "r²SCAN+U (U = 2.4 eV on Ni and 2.5 eV on Fe)", "starting_structure": "a calculated one from the Materials Project"}, "values": {"magnetic_order": "ferrimagnetic", "kind_of_order_is_decided_in_this_method": true, "net_moment_μB_per_formula_unit": 5.0, "magnetisation_T": 0.43, "site_moments_μB": {"Ni1": 0.98, "Ni2": -1.03, "Fe": 3.98, "O1": -0.11, "O4": 0.12, "O2": 0.2, "O3": 0.16}, "list_of_orders_from_another_structure_or_filling": [{"order": "parallel spins", "energy_meV_per_magnetic_atom": 0}, {"order": "spins opposed in none of the Ni–Ni pairs at 2.83 Å, none of the Fe–Ni pairs at 2.89 Å, all at 5.03 Å and none of the Ni–Ni pairs at 5.04 Å", "energy_meV_per_magnetic_atom": 3.2}, {"order": "spins opposed in none of the Ni–Ni pairs at 2.83 Å, all of the Fe–Ni pairs at 2.89 Å, all at 5.03 Å and none of the Ni–Ni pairs at 5.04 Å", "energy_meV_per_magnetic_atom": 4.4}, {"order": "the ground state's order (spins opposed in all of the Ni–Ni pairs at 2.83 Å, half of the Fe–Ni pairs at 2.89 Å, half at 5.03 Å and all of the Ni–Ni pairs at 5.04 Å)", "energy_meV_per_magnetic_atom": 5.7}]}, "ground_state": {"method": "r²SCAN+U", "program": "dft", "energy_above_hull_meV_per_atom": 34}, "notes_on_the_results": {"notes": ["By their coarse meshes of k-points, the list's energies can be several meV off.", "The runs in the list of orders had another structure, spin state or filling of the orbitals than the ground state, so their energies don't measure the coupling of its spins.", "The crystal's relaxation began in space group C2/m with 15 atoms in the primitive cell, and didn't keep that symmetry.", "Spins are opposed in all of the Ni1–Ni2 pairs at 2.86 Å and in all of the Fe–Ni2 pairs at 2.87 Å.", "This is the lowest state found from 13 collinear starts. The list's distances and energies, per magnetic atom, are from rougher runs with fewer k-points, on the structure to which parallel spins first relaxed. With the two compared states relaxed and with the full k-points, this state lies 15.2 meV per magnetic atom below parallel spins. The list leaves out further states, from +4.7 up. The atoms that count as magnetic here are 2/3 of the Ni and all of the Fe.", "This order ends lower than in the list, after a relaxation that strains the crystal by up to 1.3% and shifts atoms by up to 0.18 Å.", "Parallel spins gain 30 meV per magnetic atom by a distortion that changes the crystal's symmetry, to which an opposed order led, and the comparison allows for that.", "The electrons with a U may settle in several states, and this is the lowest that a search found in this cell."]}}